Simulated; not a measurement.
{"title": "Selective deposition: binding and first reactions of Hf(MeCp)₂Me(OMe) [methoxo(methyl)bis(methylcyclopentadienyl)hafnium] on amorphous Si₃N₄ with 4.3 F and 4.3 NH per nm²", "notation": "A star marks what is bound to the surface. MeCp is methylcyclopentadienyl, Me is methyl and OMe is methoxo.", "series": [{"series": "Selective deposition: Hf(MeCp)₂Me(OMe) [methoxo(methyl)bis(methylcyclopentadienyl)hafnium] on each surface", "what_changes": "the surface"}, {"series": "Selective deposition: each precursor on amorphous Si₃N₄ with 4.3 F and 4.3 NH per nm²", "what_changes": "the precursor"}], "method": {"slab": "The slab was cut from a glass that learned NEP potentials quenched from the melt, and that r²SCAN+rVV10 relaxed to zero stress. Its lower part is held, and the cut bonds there are capped with H. The learned PET-MAD-S 1.6 annealed both the glass and the slab's top, and r²SCAN+rVV10 then chose among several forms. For this record DFT relaxed all but the 39 held atoms of the slab's 95 (Si₃₁N₄₁H₁₈F₅), in a periodic cell of 10.73 by 10.87 Å at 87° (1.16 nm²) that is 32.5 Å high.", "dft": "Plane-wave PAW DFT, with a cutoff of 570 eV (around which the plane waves fade out), the Γ point alone, Gaussian smearing of 0.01 eV and a dipole correction. Each gas is one molecule in a box, at the same cutoff. Structures were converged on r²SCAN+rVV10's own forces, to 0.03 eV/Å unless a doubt says otherwise, by our optimiser, in which a learned potential only chooses the next point. Each energy is then a single point with a search for lower electronic states, magnetic ones included. The values in HSE06-D3(BJ), optB88-vdW, rev-vdW-DF2 and ωB97M-V are such single points on r²SCAN+rVV10's structures, and not those methods' own minima or saddles.", "search_for_poses": "Poses of the whole molecule were proposed by the learned potential PET-MAD-S 1.6.0 and another learned potential, from 240 starts and by brief heating. DFT relaxed 7 of the lowest. The bound state is the lowest that stayed whole, of those and of the reactions' own starts, and a lower one may exist.", "search_for_reactions": "The sorts of reaction were chosen by rule, from the molecule's groups and the face's sites. Each was searched with the potential PET-MAD (PET-MAD-S 1.6, learned from r²SCAN without spin), with D3(BJ) added, from many docked starts at a few sites of each kind and from the lowest poses, by climbing from half-made bonds and by driving them. A second search with a learned potential proposed further paths. DFT followed the likeliest paths of the likeliest sorts, going by their tops and by how firmly their products are held. A product is its own path's, and a lower one may lie at another site. A saddle has a negative curvature in DFT, and was followed down on both sides. No barrier was searched for between the gas, the bound state and a path's own start. A lower path, or another reaction altogether, may exist.", "warnings": "The optimiser's points go through the program's interface for dynamics, which can warn of a trajectory's energy whenever the search jumps to an unrelated structure. A real change of electronic state at a given structure shows against its single point, and is then listed as a doubt.", "states": "All of these are r²SCAN+rVV10's, unless a key names another method. An atom's number is its place in the cell, and a bonded neighbour is any atom within about 1.3 times the sum of the covalent radii, which at a saddle can be a mere contact. Energies count from the surface before the step, with any arriving gas far away. An imaginary wavenumber is from DFT's curvature along a direction that the optimiser's model gave, so its size is a lower limit. A slab's gap and edges are those of the whole thin slab at its k-points, surface states and underside included, so they aren't the material's own. Where a molecule has no bound empty level, its LUMO is a state of its box. The dipole is the whole cell's, and is positive where its positive end is on top. Lists of vibrations hold the other atoms still, and so can give a smaller imaginary one. Positions are those of the molecule and the atoms that hold it, with the vacuum along +z."}, "known_errors": ["This method's transition states missed our check against measurements: r²SCAN+rVV10 put 18 of 19, mostly of small molecules on silicon and metals, lower against the gas than experiments do, and was off by 0.38 eV on average (76% of their mean size, or 3.7 decades in a rate at 250 °C), and rev-vdW-DF2 by 0.30 eV (59%). A second check judged r²SCAN+rVV10's mean errors by pass marks that we fixed beforehand. Its measurements are mostly of small molecules, and its desorptions mostly of weakly bound ones, near 200 K. The 55 free-energy barriers to desorption from metals were 22% off, mostly too high, which passes, but is no better than guessing one value for all (rev-vdW-DF2 was 30% off, mostly too low, and misses). Without Au and Ag r²SCAN+rVV10's error is 32%, which would miss. The 31 on bare oxides and graphite were 18% off, which passes (rev-vdW-DF2 was 29% off, and misses). The 20 prefactors of desorption were 1.5 decades off, mostly too high, which only just passes, but is no better than guessing one value for all. The 16 free-energy barriers to a first reaction on metals were 26% off, mostly too low, which misses (rev-vdW-DF2 was 26% off, mostly too low, and misses). The 14 free-energy barriers to a layer's decomposition on metals were 51% off, mostly too high, which misses, and is no better than guessing one value for all (rev-vdW-DF2 was 50% off, and misses). The worst was four times too high, in a perfect layer that left its fragments no free site, and 3 more layers gave no value. The 10 chances that a precursor reacts at a collision were 4.2 decades off, too high in 8, which misses, and is no better than guessing one value for all (rev-vdW-DF2 was 4.0 decades off, too high in 8, and misses). About half of those references are our estimates from the dose that saturates a face, whereas the calculation is for its best site. The 12 chances that H₂ or CH₄ reacts at a collision with a metal were 1.6 decades off, too high in 12, which passes (rev-vdW-DF2 was 1.0 decades off, too high in 10, and passes). The 43 full layers' densities were 27% off, which misses. On metals the outcome was right for 42 of 43 molecules that react on heating, and 18 of 27 that leave whole, which misses. Another 5 of its slowest cases hadn't ended. No rate was checked for a precursor of Mo, Ru or Hf, on a native oxide, or for any precursor on a layer.", "In r²SCAN+rVV10, 39 bound states moved by 0.02 eV on average (1% of the binding), and by 0.2 eV at most. The tops of 34 fastest reactions moved by 0.11 eV (11% of the barrier): four were lower by 0.1 to 0.5 eV, and three were higher, the worst by 0.8 and 1.2 eV. Once a slower reaction's top fell by 0.5 eV, which made it the fastest. Both searches share their potentials and their rules for sites, so they can miss the same path.", "Outside the rates, energies are electronic ones, extrapolated to no smearing, with no zero-point, thermal or entropy terms and no spin–orbit coupling. They hold for this slab and coverage, and the slab's size wasn't varied for this case.", "The face is one ideal slab, without steps, defects or impurities other than any that its description names, and it carries one such molecule in each cell.", "These are calculated steps on ideal slabs, and no forecast of whether or where a film grows, even where the methods agree. A rule that we built on such steps called 22 of 50 published cases of selective deposition rightly (44%), where always saying “no selectivity” gets 25.", "The fluorinated Si₃N₄ slab isn't in its lowest form. The values here count from the slab as it was prepared, unless they say otherwise."], "doubts": ["This is one patch of 1.2 nm² of one glass, whose sites differ from each other and from other patches'. Its top has tetrahedra that share an edge, which may be unusually reactive."], "binding": {"value": {"quantity": "adsorption energy, which is negative where it binds. With its sign turned it's the barrier to desorption, if none lies in the way of adsorption", "eV": {"r²SCAN+rVV10": -1.03, "HSE06-D3(BJ)": -1.18, "optB88-vdW": -1.21, "rev-vdW-DF2": -0.91, "ωB97M-V": -1.15}, "agreement": "The slab's 5 methods with dispersion agree on the sign, and span 0.30 eV, or 29% of r²SCAN+rVV10's value."}, "relaxed_poses_above_the_lowest_in_r²SCAN+rVV10_eV": "0.00, 0.08, 0.09, 0.10, 0.11, 0.12, 0.14. These are the relaxations' own energies, before any search for a lower magnetic state.", "held_by": "1 hydrogen bond between its O and the face's H", "shortest_distances_Å": {"its O to the face's H": 1.99}, "states": {"the surface alone": {"bonded_neighbours_Å": {"H90": "N72 1.01", "F92": "Si62 1.59"}, "bader_charges_e": {"H90": 0.41, "F92": -0.87}, "gap_eV": {"r²SCAN+rVV10": 4.07, "HSE06-D3(BJ)": 4.98}, "band_edges_from_the_vacuum_eV": {"r²SCAN+rVV10": {"highest_filled": -6.24, "lowest_empty": -2.17}, "HSE06-D3(BJ)": {"highest_filled": -6.92, "lowest_empty": -1.94}}, "dipole_e_Å": -0.63}, "the free molecule": {"bonded_neighbours_Å": {"Hf96": "O128 1.93, 11 C at 2.26 to 2.56", "H119": "C112 1.09", "O128": "C127 1.39, Hf96 1.93"}, "bader_charges_e": {"Hf96": 2.27, "H119": 0.0, "O128": -1.24}, "homo_lumo_gap_eV": {"r²SCAN+rVV10": 4.4, "HSE06-D3(BJ)": 5.19}}, "the bound molecule": {"bonded_neighbours_Å": {"H90": "N72 1.02", "F92": "Si62 1.59", "Hf96": "O128 1.95, 11 C at 2.26 to 2.57", "H119": "C112 1.09", "O128": "C127 1.39, Hf96 1.95"}, "bader_charges_e": {"H90": 0.46, "F92": -0.88, "Hf96": 2.27, "H119": 0.03, "O128": -1.24, "sum over the atoms from the gas": 0.04}, "gap_eV": {"r²SCAN+rVV10": 3.65, "HSE06-D3(BJ)": 4.35}, "dipole_e_Å": -0.28}}, "vibrations": {"method": "r²SCAN+rVV10, harmonic, with imaginary wavenumbers written as negative", "moving_atoms": "C14H21HfO", "zero_point_energy_less_the_reactants_eV": 0.05, "wavenumbers_per_cm": [3308, 3237, 3233, 3230, 3218, 3210, 3206, 3202, 3201, 3115, 3108, 3093, 3080, 3078, 3063, 3023, 3023, 3017, 3013, 2982, 2953, 1525, 1524, 1502, 1496, 1487, 1484, 1479, 1475, 1474, 1460, 1442, 1440, 1438, 1418, 1412, 1402, 1401, 1379, 1376, 1272, 1269, 1260, 1258, 1187, 1172, 1150, 1143, 1089, 1086, 1080, 1073, 1068, 1061, 1057, 1055, 1045, 994, 989, 951, 950, 910, 900, 875, 873, 872, 868, 818, 809, 802, 797, 691, 678, 650, 643, 636, 633, 626, 623, 583, 475, 455, 350, 340, 336, 330, 318, 289, 284, 274, 255, 239, 227, 215, 193, 179, 172, 159, 128, 118, 117, 104, 82, 72, 60, 47, 41, 41, 27, 22, 20]}, "positions_Å": "Si62 6.47 1.74 12.48; N72 0.85 8.80 13.89; H90 0.94 8.18 14.70; F92 6.32 2.76 13.69; Hf96 2.52 7.18 17.34; C97 1.12 8.66 18.82; C98 1.88 9.55 18.04; C99 1.36 10.53 17.03; C100 3.24 9.37 18.40; C101 3.31 8.38 19.40; C102 1.99 7.92 19.65; H103 0.05 8.52 18.76; H104 2.17 10.94 16.42; H105 0.87 11.37 17.53; H106 0.63 10.07 16.36; H107 4.07 9.91 17.97; H108 4.21 8.02 19.87; H109 1.71 7.16 20.36; C110 2.59 4.72 16.71; C111 3.88 5.20 16.42; C112 4.56 5.17 15.09; C113 4.47 5.60 17.65; C114 3.55 5.34 18.69; C115 2.37 4.82 18.10; H116 1.88 4.36 15.97; H117 5.35 5.92 15.02; H118 3.84 5.36 14.28; H119 5.01 4.19 14.93; H120 5.46 6.02 17.77; H121 3.71 5.52 19.74; H122 1.47 4.53 18.63; C123 3.72 8.16 15.70; H124 3.58 7.59 14.78; H125 3.38 9.19 15.53; H126 4.80 8.20 15.90; C127 -0.33 6.39 16.03; O128 0.84 7.07 16.34; H129 -1.16 6.72 16.67; H130 -0.22 5.31 16.13; H131 -0.62 6.59 14.99"}, "reactions": [{"sort": "exchange of its OMe with the face's N–H", "equation": "N–H* + Hf(MeCp)₂Me(OMe) → N–Hf(MeCp)₂Me* + MeOH", "reacting_bonds": {"where_the_path's_search_began": "at an NH bonded to two Si, with that group's own hydrogen", "bonds_to_form": ["H90–O128", "Hf96–N72"], "bonds_to_break": ["N72–H90"], "bonds_free_to_break_or_stay": ["Hf96–O128"]}, "outcome": "One saddle was found on the path.", "values": [{"quantity": "barrier, from the bound molecule to the highest saddle", "eV": {"r²SCAN+rVV10": 1.22, "HSE06-D3(BJ)": 1.19, "optB88-vdW": 1.2, "rev-vdW-DF2": 1.2, "ωB97M-V": 1.23}, "agreement": "The slab's 5 methods with dispersion span 0.04 eV, or 3% of r²SCAN+rVV10's value."}, {"quantity": "energy of the highest saddle, from the reactants apart", "eV": {"r²SCAN+rVV10": 0.19, "HSE06-D3(BJ)": 0.01, "optB88-vdW": -0.01, "rev-vdW-DF2": 0.3, "ωB97M-V": 0.08}, "agreement": "The slab's 5 methods with dispersion lie on both sides of zero, and span 0.31 eV, or 163% of r²SCAN+rVV10's value."}, {"quantity": "reaction energy with all the products on the surface, from the reactants apart", "eV": {"r²SCAN+rVV10": -0.53, "HSE06-D3(BJ)": -0.79, "optB88-vdW": -0.78, "rev-vdW-DF2": -0.4, "ωB97M-V": -0.75}, "agreement": "The slab's 5 methods with dispersion agree on the sign, and span 0.39 eV, or 74% of r²SCAN+rVV10's value."}, {"quantity": "reaction energy with the by-product in the gas, from the reactants apart", "eV": {"r²SCAN+rVV10": 0.06, "HSE06-D3(BJ)": -0.25, "optB88-vdW": -0.13, "rev-vdW-DF2": 0.12, "ωB97M-V": -0.16}, "agreement": "The slab's 5 methods with dispersion disagree on the sign, and span 0.37 eV, about a value near zero."}, {"quantity": "desorption energy of the by-product, which includes the surface's relaxation afterwards, with no barrier searched for", "eV": {"r²SCAN+rVV10": 0.58, "HSE06-D3(BJ)": 0.54, "optB88-vdW": 0.65, "rev-vdW-DF2": 0.52, "ωB97M-V": 0.59}, "agreement": "The slab's 5 methods with dispersion agree on the sign, and span 0.13 eV, or 22% of r²SCAN+rVV10's value."}], "states": [{"state": "the path's start", "is": "a minimum", "energy_eV": -0.85, "lengths_Å": {"H90–O128": 1.92, "Hf96–N72": 4.01, "N72–H90": 1.02, "Hf96–O128": 1.96}, "bonded_neighbours_Å": {"N72": "H90 1.02, Si69 1.71, Si59 1.73", "H90": "N72 1.02", "Hf96": "O128 1.96, 11 C at 2.27 to 2.57", "O128": "C127 1.40, Hf96 1.96"}, "bader_charges_e": {"N72": -2.04, "H90": 0.47, "Hf96": 2.27, "O128": -1.24, "sum over the atoms from the gas": 0.04}, "gap_eV": {"r²SCAN+rVV10": 3.66, "HSE06-D3(BJ)": 4.38}, "dipole_e_Å": -0.25}, {"state": "the saddle", "is": "a saddle", "energy_eV": 0.19, "lengths_Å": {"H90–O128": 1.2, "Hf96–N72": 2.46, "N72–H90": 1.28, "Hf96–O128": 2.2}, "angles_deg": {"N72–H90–O128": 145, "Hf96–O128–H90": 82, "H90–N72–Hf96": 70, "O128–Hf96–N72": 61}, "imaginary_wavenumber_per_cm": 893, "bonded_neighbours_Å": {"N72": "H90 1.28, Si69 1.74, Si59 1.75, Hf96 2.46", "H90": "O128 1.20, N72 1.28", "Hf96": "O128 2.20, 11 C at 2.31 to 2.60, N72 2.46", "O128": "H90 1.20, C127 1.40, Hf96 2.20"}, "bader_charges_e": {"N72": -2.16, "H90": 0.57, "Hf96": 2.27, "O128": -1.25}, "gap_eV": {"r²SCAN+rVV10": 3.61, "HSE06-D3(BJ)": 4.34}, "dipole_e_Å": -0.35}, {"state": "the path's end", "is": "a minimum", "energy_eV": -0.53, "lengths_Å": {"H90–O128": 0.97, "Hf96–N72": 2.11, "N72–H90": 4.43, "Hf96–O128": 5.55}, "bonded_neighbours_Å": {"N72": "Si69 1.73, Si59 1.76, Hf96 2.11", "H90": "O128 0.97", "Hf96": "N72 2.11, 11 C at 2.26 to 2.56", "O128": "H90 0.97, C127 1.43"}, "bader_charges_e": {"N72": -2.19, "H90": 0.59, "Hf96": 2.24, "O128": -1.15}, "gap_eV": {"r²SCAN+rVV10": 3.9, "HSE06-D3(BJ)": 4.64}, "dipole_e_Å": -0.17}, {"state": "the surface after the step", "is": "a minimum", "lengths_Å": {"Hf96–N72": 2.12}, "bonded_neighbours_Å": {"N72": "Si69 1.73, Si59 1.76, Hf96 2.12", "Hf96": "N72 2.12, 11 C at 2.26 to 2.56"}, "bader_charges_e": {"N72": -2.19, "Hf96": 2.23}, "gap_eV": {"r²SCAN+rVV10": 3.83, "HSE06-D3(BJ)": 4.54}, "band_edges_from_the_vacuum_eV": {"r²SCAN+rVV10": {"highest_filled": -5.51, "lowest_empty": -1.68}, "HSE06-D3(BJ)": {"highest_filled": -5.95, "lowest_empty": -1.41}}, "dipole_e_Å": -0.3}, {"state": "the leaving gas", "is": "a molecule of CH₄O", "lengths_Å": {"H90–O128": 0.96}, "bonded_neighbours_Å": {"H90": "O128 0.96", "O128": "H90 0.96, C127 1.42"}, "bader_charges_e": {"H90": 0.56, "O128": -1.11}, "homo_lumo_gap_eV": {"r²SCAN+rVV10": 6.42, "HSE06-D3(BJ)": 7.07}}], "vibrations_at_its_top": {"method": "r²SCAN+rVV10, harmonic, with imaginary wavenumbers written as negative", "moving_atoms": "C14H21FHfNO", "zero_point_energy_less_the_reactants_eV": -0.03, "wavenumbers_per_cm": [3277, 3259, 3245, 3230, 3223, 3216, 3207, 3201, 3152, 3117, 3089, 3079, 3078, 3072, 3063, 3039, 3021, 3020, 2982, 2973, 1699, 1532, 1525, 1514, 1495, 1491, 1485, 1478, 1467, 1463, 1462, 1456, 1439, 1433, 1432, 1420, 1399, 1397, 1386, 1384, 1269, 1264, 1262, 1259, 1253, 1175, 1164, 1161, 1110, 1101, 1096, 1069, 1067, 1053, 1051, 1048, 1042, 993, 991, 958, 955, 922, 920, 874, 872, 866, 859, 834, 821, 817, 804, 800, 729, 694, 670, 647, 646, 641, 630, 628, 620, 617, 485, 436, 370, 365, 356, 342, 336, 327, 300, 293, 286, 268, 258, 252, 240, 232, 228, 221, 214, 193, 179, 168, 156, 150, 133, 124, 120, 72, 63, 60, 55, 33, 28, 18, -867]}, "positions_Å": {"the saddle": "Si59 -0.06 8.53 12.52; Si69 2.12 9.36 12.90; N72 0.95 8.62 13.95; H90 1.61 7.64 14.42; Hf96 0.62 8.48 16.38; C97 -0.32 6.89 18.13; C98 -0.02 6.04 17.04; C99 0.90 4.87 17.06; C100 -0.86 6.44 15.96; C101 -1.69 7.49 16.41; C102 -1.34 7.79 17.74; H103 0.15 6.83 19.10; H104 1.16 4.56 16.05; H105 0.40 4.02 17.54; H106 1.81 5.08 17.62; H107 -0.84 6.00 14.98; H108 -2.45 7.99 15.83; H109 -1.78 8.56 18.36; C110 2.40 8.73 18.11; C111 2.93 9.49 17.04; C112 4.21 9.27 16.31; C113 2.05 10.56 16.81; C114 1.02 10.52 17.79; C115 1.25 9.40 18.60; H116 2.85 7.84 18.53; H117 4.82 10.17 16.35; H118 4.05 9.03 15.26; H119 4.79 8.45 16.75; H120 2.15 11.31 16.04; H121 0.21 11.22 17.88; H122 0.65 9.10 19.45; C123 -0.85 10.10 15.64; H124 -0.34 10.98 15.25; H125 -1.46 9.67 14.84; H126 -1.54 10.44 16.43; C127 3.26 6.39 15.49; O128 2.09 7.16 15.41; H129 4.03 6.77 14.80; H130 3.06 5.35 15.23; H131 3.67 6.42 16.50", "the surface after the step": "Si59 -0.08 8.55 12.55; Si69 2.11 9.35 12.92; N72 0.90 8.73 13.99; Hf96 0.52 8.63 16.07; C97 -0.24 6.86 17.75; C98 0.35 6.17 16.66; C99 1.54 5.27 16.72; C100 -0.49 6.40 15.53; C101 -1.56 7.23 15.93; C102 -1.39 7.53 17.30; H103 0.15 6.87 18.76; H104 2.32 5.56 16.01; H105 1.26 4.25 16.47; H106 1.97 5.27 17.72; H107 -0.31 6.01 14.55; H108 -2.36 7.59 15.31; H109 -2.04 8.16 17.89; C110 2.34 8.42 17.80; C111 2.99 8.86 16.62; C112 4.05 8.11 15.88; C113 2.52 10.18 16.35; C114 1.58 10.53 17.35; C115 1.46 9.44 18.24; H116 2.50 7.47 18.27; H117 4.98 8.69 15.85; H118 3.77 7.89 14.84; H119 4.27 7.16 16.36; H120 2.84 10.79 15.53; H121 1.04 11.46 17.39; H122 0.81 9.40 19.10; C123 -1.03 10.27 15.97; H124 -0.63 11.16 15.48; H125 -1.88 9.89 15.39; H126 -1.44 10.59 16.94"}}, {"sort": "a swap of its OMe for the face's F", "equation": "F* + Hf(MeCp)₂Me(OMe) → OMe* + Hf(MeCp)₂MeF", "reacting_bonds": {"where_the_path's_search_began": "in place of a F atom bonded to one Si", "bonds_to_form": ["Hf96–F95", "O128–Si71"], "bonds_to_break": ["F95–Si71"], "bonds_free_to_break_or_stay": ["Hf96–O128"]}, "outcome": "One saddle was found on the path.", "values": [{"quantity": "barrier, from the bound molecule to the highest saddle", "eV": {"r²SCAN+rVV10": 1.07, "HSE06-D3(BJ)": 1.14, "optB88-vdW": 1.04, "rev-vdW-DF2": 1.08, "ωB97M-V": 0.98}, "agreement": "The slab's 5 methods with dispersion span 0.16 eV, or 15% of r²SCAN+rVV10's value."}, {"quantity": "energy of the highest saddle, from the reactants apart", "eV": {"r²SCAN+rVV10": 0.04, "HSE06-D3(BJ)": -0.04, "optB88-vdW": -0.17, "rev-vdW-DF2": 0.17, "ωB97M-V": -0.17}, "agreement": "The slab's 5 methods with dispersion disagree on the sign, and span 0.34 eV, about a value near zero."}, {"quantity": "reaction energy with all the products on the surface, from the reactants apart", "eV": {"r²SCAN+rVV10": -1.16, "HSE06-D3(BJ)": -1.33, "optB88-vdW": -1.37, "rev-vdW-DF2": -1.05, "ωB97M-V": -1.28}, "agreement": "The slab's 5 methods with dispersion agree on the sign, and span 0.32 eV, or 28% of r²SCAN+rVV10's value."}, {"quantity": "reaction energy with the by-product in the gas, from the reactants apart", "eV": {"r²SCAN+rVV10": -0.28, "HSE06-D3(BJ)": -0.3, "optB88-vdW": -0.29, "rev-vdW-DF2": -0.27, "ωB97M-V": -0.31}, "agreement": "The slab's 5 methods with dispersion agree on the sign, and span 0.04 eV, or 14% of r²SCAN+rVV10's value."}, {"quantity": "desorption energy of the by-product, which includes the surface's relaxation afterwards, with no barrier searched for", "eV": {"r²SCAN+rVV10": 0.87, "HSE06-D3(BJ)": 1.03, "optB88-vdW": 1.08, "rev-vdW-DF2": 0.78, "ωB97M-V": 0.97}, "agreement": "The slab's 5 methods with dispersion agree on the sign, and span 0.30 eV, or 34% of r²SCAN+rVV10's value."}], "states": [{"state": "the saddle", "is": "a saddle", "energy_eV": 0.04, "lengths_Å": {"Hf96–F95": 2.01, "O128–Si71": 1.69, "F95–Si71": 2.4, "Hf96–O128": 2.59}, "angles_deg": {"Si71–F95–Hf96": 114, "O128–Hf96–F95": 59, "F95–Si71–O128": 67, "Hf96–O128–Si71": 119}, "imaginary_wavenumber_per_cm": 58, "bonded_neighbours_Å": {"Si71": "O128 1.69, N66 1.78, N70 1.79, N58 1.82", "F95": "Hf96 2.01", "Hf96": "F95 2.01, 11 C at 2.29 to 2.63, O128 2.59", "O128": "C127 1.44, Si71 1.69, Hf96 2.59"}, "bader_charges_e": {"Si71": 3.19, "F95": -0.77, "Hf96": 2.3, "O128": -1.4}, "gap_eV": {"r²SCAN+rVV10": 3.79, "HSE06-D3(BJ)": 4.47}, "dipole_e_Å": -0.19}, {"state": "the path's end", "is": "a minimum", "energy_eV": -1.16, "lengths_Å": {"Hf96–F95": 1.94, "O128–Si71": 1.62, "F95–Si71": 4.35, "Hf96–O128": 5.07}, "bonded_neighbours_Å": {"Si71": "O128 1.62, N66 1.75, N70 1.79, N58 1.80", "F95": "Hf96 1.94", "Hf96": "F95 1.94, 11 C at 2.25 to 2.54", "O128": "C127 1.42, Si71 1.62"}, "bader_charges_e": {"Si71": 3.21, "F95": -0.73, "Hf96": 2.29, "O128": -1.41}, "gap_eV": {"r²SCAN+rVV10": 3.96, "HSE06-D3(BJ)": 4.94}, "dipole_e_Å": 0.05}, {"state": "the surface after the step", "is": "a minimum", "lengths_Å": {"O128–Si71": 1.62}, "bonded_neighbours_Å": {"Si71": "O128 1.62, N66 1.75, N70 1.79, N58 1.80", "O128": "C127 1.42, Si71 1.62"}, "bader_charges_e": {"Si71": 3.21, "O128": -1.41}, "gap_eV": {"r²SCAN+rVV10": 4.08, "HSE06-D3(BJ)": 4.99}, "band_edges_from_the_vacuum_eV": {"r²SCAN+rVV10": {"highest_filled": -5.78, "lowest_empty": -1.7}, "HSE06-D3(BJ)": {"highest_filled": -6.45, "lowest_empty": -1.46}}, "dipole_e_Å": -0.33}]}, {"sort": "scission of its Hf–Me bond", "equation": "Hf(MeCp)₂Me(OMe) → Hf(MeCp)₂(OMe)* + Me*, opening one of the face's Si–N bonds", "reacting_bonds": {"where_the_path's_search_began": "with the molecule's Hf brought to an NH bonded to two Si, and its C to a Si atom bonded to four N and one Si, across the bond between those", "bonds_to_form": ["Hf96–N72", "C123–Si69"], "bonds_to_break": ["Hf96–C123", "N72–Si69"]}, "outcome": "Two saddles were found on the path.", "doubts": ["Some of these results are doubtful; see the notes after them."], "values": [{"quantity": "barrier, from the bound molecule to the highest saddle", "eV": {"r²SCAN+rVV10": 1.25, "HSE06-D3(BJ)": 1.28, "optB88-vdW": 1.22, "rev-vdW-DF2": 1.2, "ωB97M-V": 1.33}, "agreement": "The slab's 5 methods with dispersion span 0.13 eV, or 10% of r²SCAN+rVV10's value."}, {"quantity": "energy of the highest saddle, from the reactants apart", "eV": {"r²SCAN+rVV10": 0.22, "HSE06-D3(BJ)": 0.11, "optB88-vdW": 0.01, "rev-vdW-DF2": 0.29, "ωB97M-V": 0.17}, "agreement": "The slab's 5 methods with dispersion agree on the sign, and span 0.28 eV, or 127% of r²SCAN+rVV10's value."}, {"quantity": "reaction energy with all the products on the surface, from the reactants apart", "eV": {"r²SCAN+rVV10": -1.24, "HSE06-D3(BJ)": -1.32, "optB88-vdW": -1.51, "rev-vdW-DF2": -1.12, "ωB97M-V": -1.34}, "agreement": "The slab's 5 methods with dispersion agree on the sign, and span 0.39 eV, or 31% of r²SCAN+rVV10's value."}], "notes": ["Where two minima follow each other on the path, the saddle between them wasn't located. They can differ in conformation or in bonding."], "states": [{"state": "saddle 1", "is": "a saddle", "energy_eV": 0.22, "lengths_Å": {"Hf96–N72": 3.05, "C123–Si69": 1.97, "Hf96–C123": 2.75, "N72–Si69": 1.81}, "angles_deg": {"C123–Hf96–N72": 53, "Si69–N72–Hf96": 106, "Hf96–C123–Si69": 112, "N72–Si69–C123": 87}, "imaginary_wavenumber_per_cm": 34, "bonded_neighbours_Å": {"Si69": "N72 1.81, N57 1.83, N70 1.83, N50 1.93, C123 1.97, Si59 2.53", "N72": "H90 1.02, Si59 1.74, Si69 1.81", "Hf96": "O128 1.92, H125 2.24, 11 C at 2.44 to 2.75", "C123": "H126 1.09, H124 1.10, H125 1.11, Si69 1.97, Hf96 2.75"}, "bader_charges_e": {"Si69": 3.14, "N72": -1.92, "Hf96": 2.29, "C123": -0.59, "sum over the atoms from the gas": 0.09}, "gap_eV": {"r²SCAN+rVV10": 2.93, "HSE06-D3(BJ)": 3.89}, "dipole_e_Å": 0.59, "other_bonds_since_the_reactants": "Hf96–H125 formed"}, {"state": "the path's end", "is": "a minimum", "energy_eV": -1.24, "lengths_Å": {"Hf96–N72": 2.13, "C123–Si69": 1.86, "Hf96–C123": 3.89, "N72–Si69": 3.15}, "bonded_neighbours_Å": {"Si69": "N50 1.74, N70 1.78, N57 1.80, C123 1.86", "N72": "H90 1.02, Si59 1.70, Hf96 2.13", "Hf96": "O128 1.94, N72 2.13, 10 C at 2.51 to 2.59", "C123": "H125 1.09, H124 1.09, H126 1.10, Si69 1.86"}, "bader_charges_e": {"Si69": 3.1, "N72": -1.78, "Hf96": 2.36, "C123": -0.72, "sum over the atoms from the gas": -0.01}, "gap_eV": {"r²SCAN+rVV10": 3.76, "HSE06-D3(BJ)": 4.47}, "dipole_e_Å": -0.14}], "notes_on_the_results": {"doubts": ["At saddle 1 none of the step's own bonds is clearly forming or breaking: each is either well beyond a bond's length or little changed by the unstable mode, in which H90 moves most. So it's either a very loose saddle or that of another motion on the way, such as a group's turning. Values that rest on it are this path's, and a better path may lie lower."]}}], "other_sorts_that_were_searched": [{"sort": "exchange of its Me with the face's N–H", "equation": "N–H* + Hf(MeCp)₂Me(OMe) → N–Hf(MeCp)₂(OMe)* + CH₄", "outcome": "The potential ranked it behind those above, so DFT didn't follow it."}, {"sort": "a swap of its Me for the face's F", "equation": "F* + Hf(MeCp)₂Me(OMe) → Me* + Hf(MeCp)₂F(OMe)", "outcome": "The potential ranked it behind those above, so DFT didn't follow it."}], "rates": {"about": "Rates are by transition-state theory, from each named method's energies on r²SCAN+rVV10's structures, with a value for each temperature. The spread is the range of the methods' logarithms. rev-vdW-DF2 and optB88-vdW are close kin, so their agreement shows little. Gases are ideal, with their translation, rigid rotation, symmetry number and spin. Calculated vibrations are r²SCAN+rVV10's harmonic ones, of the whole molecule and of the surface's light atoms that it engages. A small imaginary one counts as real, and any under 50 cm⁻¹ is raised to that. Estimated vibrations come from a rule of ours, which turns a gas's rigid motions into soft vibrations and is fitted to calculated ones, so their prefactors are only typical ones. On 919 calculated states, most of them outside that fit, it misses the free energy's thermal part by 12% on average (about 13-fold in a rate at 280 °C), and by far more with bulky ligands, so it's shifted to match a like calculated state where there is one. Every site is taken to cover 0.2 nm², to match the calculated one, to ignore its neighbours and to trap each molecule that strikes it while it's empty. Desorption follows from that by detailed balance. “At once” marks a constant over kT/h, about 10¹³ s⁻¹, where this theory fails and no spread is given. A reaction's rate is how fast an unreacted site is converted for good, if that were its only reaction. A product can fall back until its by-product leaves, or until a further step uses it up, which is assumed to take a second. Only the time that a site spends unreacted is counted, so a rate can exceed that step's. The rate includes the wait for a molecule, so it can't exceed the collisions, and methods that all reach that limit may still differ on the barrier. Tunnelling, other conformers and a weakly bound molecule's free gliding are left out, so the spread isn't the whole error. These are single steps on an ideal face, and not rates of growth.", "celsius": [150, 250, 350, 450], "gas_pressure_Pa": 10, "log10_collisions_with_a_site_per_second": [4.1, 4.1, 4.0, 4.0], "the_whole_molecule": {"vibrations": "calculated", "entropy_of_adsorption_J_per_mol_K_at_250_C_and_1_bar": -213, "desorption": {"log10_prefactor_per_second_at_250_C": 19.0, "arrhenius_activation_energy_eV_at_250_C": {"r²SCAN+rVV10": 0.91, "rev-vdW-DF2": 0.79, "optB88-vdW": 1.09, "HSE06-D3(BJ)": 1.06, "ωB97M-V": 1.03}, "log10_rate_constant_per_second": {"r²SCAN+rVV10": [8.1, 10.2, 11.6, 12.6], "rev-vdW-DF2": [9.6, 11.4, 12.6, "at once"], "optB88-vdW": [5.9, 8.5, 10.1, 11.3], "HSE06-D3(BJ)": [6.4, 8.8, 10.4, 11.6], "ωB97M-V": [6.6, 9.0, 10.6, 11.7], "spread": [3.7, 2.9, 2.5, null]}}, "log10_share_of_sites_taken_if_it_did_not_react": {"r²SCAN+rVV10": [-4.0, -6.1, -7.6, -8.6], "rev-vdW-DF2": [-5.5, -7.3, -8.6, -9.5], "optB88-vdW": [-1.8, -4.4, -6.1, -7.3], "HSE06-D3(BJ)": [-2.3, -4.7, -6.4, -7.6], "ωB97M-V": [-2.5, -5.0, -6.6, -7.7], "spread": [3.7, 2.9, 2.5, 2.2]}}, "reactions": [{"equation": "N–H* + Hf(MeCp)₂Me(OMe) → N–Hf(MeCp)₂Me* + MeOH", "vibrations": "calculated and estimated", "over_its_transition_state_from_the_bound_molecule": {"log10_prefactor_per_second_at_250_C": 11.4, "arrhenius_activation_energy_eV_at_250_C": {"r²SCAN+rVV10": 1.14, "rev-vdW-DF2": 1.12, "optB88-vdW": 1.12, "HSE06-D3(BJ)": 1.1, "ωB97M-V": 1.15}, "log10_rate_constant_per_second": {"r²SCAN+rVV10": [-2.2, 0.4, 2.2, 3.5], "rev-vdW-DF2": [-2.0, 0.6, 2.3, 3.6], "optB88-vdW": [-1.9, 0.6, 2.4, 3.6], "HSE06-D3(BJ)": [-1.8, 0.8, 2.5, 3.7], "ωB97M-V": [-2.3, 0.3, 2.1, 3.4], "spread": [0.5, 0.5, 0.4, 0.3]}}, "log10_reverse_rate_constant_per_second": {"r²SCAN+rVV10": [4.7, 6.3, 7.4, 8.2], "rev-vdW-DF2": [4.9, 6.4, 7.5, 8.3], "optB88-vdW": [4.1, 5.8, 7.0, 7.9], "HSE06-D3(BJ)": [3.7, 5.5, 6.7, 7.6], "ωB97M-V": [3.3, 5.2, 6.4, 7.4], "spread": [1.6, 1.2, 1.1, 0.9]}, "desorption_of_its_by_product": {"log10_prefactor_per_second_at_250_C": 16.2, "arrhenius_activation_energy_eV_at_250_C": {"r²SCAN+rVV10": 0.53, "rev-vdW-DF2": 0.47, "optB88-vdW": 0.6, "HSE06-D3(BJ)": 0.48, "ωB97M-V": 0.54}, "log10_rate_constant_per_second": {"r²SCAN+rVV10": [9.9, 11.1, 11.9, 12.5], "rev-vdW-DF2": [10.7, 11.7, 12.5, 13.0], "optB88-vdW": [9.1, 10.5, 11.4, 12.1], "HSE06-D3(BJ)": [10.5, 11.6, 12.3, 12.8], "ωB97M-V": [9.8, 11.0, 11.9, 12.4], "spread": [1.6, 1.2, 1.1, 0.9]}}, "log10_chance_that_a_colliding_molecule_reacts_before_it_leaves": {"r²SCAN+rVV10": [-10.3, -9.8, -9.4, -9.1], "rev-vdW-DF2": [-11.5, -10.8, -10.3, -9.9], "optB88-vdW": [-7.9, -7.8, -7.8, -7.7], "HSE06-D3(BJ)": [-8.1, -8.1, -8.0, -7.9], "ωB97M-V": [-9.0, -8.7, -8.5, -8.4], "spread": [3.6, 3.0, 2.5, 2.2]}, "log10_rate_per_site_per_second_if_it_were_the_only_reaction": {"r²SCAN+rVV10": [-6.1, -5.7, -5.4, -5.1], "rev-vdW-DF2": [-7.4, -6.7, -6.2, -5.9], "optB88-vdW": [-3.7, -3.8, -3.7, -3.7], "HSE06-D3(BJ)": [-4.0, -4.0, -3.9, -3.9], "ωB97M-V": [-4.9, -4.7, -4.5, -4.4], "spread": [3.7, 2.9, 2.5, 2.2]}}, {"equation": "F* + Hf(MeCp)₂Me(OMe) → OMe* + Hf(MeCp)₂MeF", "vibrations": "calculated", "over_its_transition_state_from_the_bound_molecule": {"log10_prefactor_per_second_at_250_C": 10.3, "log10_rate_constant_per_second": {"r²SCAN+rVV10": [-2.9, -0.4, 1.4, 2.6], "rev-vdW-DF2": [-2.9, -0.4, 1.3, 2.6], "optB88-vdW": [-2.5, -0.1, 1.6, 2.8], "HSE06-D3(BJ)": [-3.6, -1.0, 0.8, 2.2], "ωB97M-V": [-1.8, 0.5, 2.1, 3.2], "spread": [1.8, 1.5, 1.3, 1.0]}}, "log10_rate_per_site_per_second_if_it_were_the_only_reaction": {"r²SCAN+rVV10": [-6.9, -6.5, -6.2, -6.0], "rev-vdW-DF2": [-8.4, -7.7, -7.3, -6.9], "optB88-vdW": [-4.4, -4.5, -4.5, -4.5], "HSE06-D3(BJ)": [-5.9, -5.7, -5.6, -5.4], "ωB97M-V": [-4.3, -4.5, -4.5, -4.5], "spread": [4.1, 3.2, 2.8, 2.4]}}, {"equation": "Hf(MeCp)₂Me(OMe) → Hf(MeCp)₂(OMe)* + Me*, opening one of the face's Si–N bonds", "note": "By r²SCAN+rVV10 at 350 °C its product mostly falls back, so its rate rests on the assumed further step, and would be higher if that is quicker.", "vibrations": "calculated and estimated", "over_its_transition_state_from_the_bound_molecule": {"log10_prefactor_per_second_at_250_C": 10.7, "log10_rate_constant_per_second": {"r²SCAN+rVV10": [-4.5, -1.6, 0.4, 1.8], "rev-vdW-DF2": [-3.8, -1.0, 0.8, 2.2], "optB88-vdW": [-4.1, -1.3, 0.6, 2.0], "HSE06-D3(BJ)": [-4.8, -1.9, 0.1, 1.6], "ωB97M-V": [-5.3, -2.3, -0.2, 1.3], "spread": [1.5, 1.3, 1.0, 0.9]}}, "log10_rate_per_site_per_second_if_it_were_the_only_reaction": {"r²SCAN+rVV10": [-8.4, -7.7, -8.1, -9.4], "rev-vdW-DF2": [-9.3, -8.4, -9.1, -10.2], "optB88-vdW": [-5.9, -5.7, -6.1, -7.5], "HSE06-D3(BJ)": [-7.1, -6.7, -7.5, -8.9], "ωB97M-V": [-7.9, -7.2, -7.4, -8.7], "spread": [3.4, 2.7, 3.0, 2.7]}}]}, "run_times": ["placing of the adsorbate's starts, by geometry alone: 6 s on 4 vCPUs (AMD EPYC).", "relaxations with a learned potential, and not DFT, 2 runs (131 atoms): 2 to 43 s each on one shared H100.", "anneals by molecular dynamics, and relaxations with a learned potential, and not DFT, 4 runs (99 to 131 atoms): 45 to 85 s each on one shared H100.", "search for poses with the learned potential PET-MAD-S 1.6.0 and D3 (131 atoms): 1,180 s on 16 vCPUs (Intel Xeon).", "r²SCAN+rVV10 relaxation, with the learned potential PET-MAD choosing the steps, 17 runs (95 to 131 atoms): 33 to 577 s each on 16 vCPUs (AMD EPYC, Intel Xeon).", "r²SCAN+rVV10 single point, with a search for lower electronic states, 24 runs (95 to 131 atoms): 42 to 359 s each on 16 vCPUs (AMD EPYC, Intel Xeon).", "r²SCAN+rVV10 relaxation of a molecule in the DFT code, with the learned potential PET-MAD choosing the steps, 2 runs (32 to 36 atoms): 84 to 129 s each on 16 vCPUs (AMD EPYC).", "r²SCAN+rVV10 single point of a molecule in the DFT code, with a search for lower electronic states, 2 runs (32 to 36 atoms): 53 to 214 s each on 16 vCPUs (AMD EPYC, Intel Xeon).", "search for the step's paths with the learned potential PET-MAD and D3(BJ), 5 runs (131 atoms): 4,046 to 6,980 s each on 16 vCPUs (AMD EPYC, Intel Xeon).", "first guesses at the step's saddles with the learned potential PET-MAD and D3(BJ), 5 runs (131 atoms): 714 to 802 s each on 16 vCPUs (AMD EPYC).", "searches for saddles and their ends with a learned potential, and not DFT, 15 runs (131 atoms): 23 to 560 s each on one shared H100.", "turning groups about their bonds, with no energies, 5 runs: 2 to 3 s each on 4 vCPUs (AMD EPYC).", "checks of the proposed structures with the learned potential PET-MAD and D3(BJ), 5 runs (131 atoms): 265 to 2,777 s each on 8 vCPUs (AMD EPYC).", "r²SCAN+rVV10 search for saddles and their ends in the DFT code, with the learned potential PET-MAD choosing the steps, 3 runs (131 atoms): 3,329 to 4,667 s each on 32 vCPUs (Intel Xeon).", "rev-vdW-DF2 single point of a molecule in the DFT code, with a search for lower electronic states, 2 runs (32 to 36 atoms): 71 to 85 s each on 16 vCPUs (Intel Xeon).", "optB88-vdW single point of a molecule in the DFT code, with a search for lower electronic states, 2 runs (32 to 36 atoms): 49 to 87 s each on 16 vCPUs (Intel Xeon).", "HSE06-D3(BJ) single point of a molecule in the DFT code, with a search for lower electronic states, 2 runs (32 to 36 atoms): 64 to 102 s each on 16 vCPUs (AMD EPYC, Intel Xeon).", "ωB97M-V single point of a molecule in the DFT code, with a search for lower electronic states, 2 runs (32 to 36 atoms): 272 to 480 s each on 16 vCPUs (AMD EPYC, Intel Xeon).", "rev-vdW-DF2 single point, with a search for lower electronic states, 2 runs (95 to 131 atoms): 45 to 58 s each on 16 vCPUs (AMD EPYC).", "optB88-vdW single point, with a search for lower electronic states, 2 runs (95 to 131 atoms): 94 to 216 s each on 16 vCPUs (Intel Xeon).", "HSE06-D3(BJ) single point, with a search for lower electronic states, 2 runs (95 to 131 atoms): 183 to 194 s each on 16 vCPUs (AMD EPYC, Intel Xeon).", "ωB97M-V single point, with a search for lower electronic states, 2 runs (95 to 131 atoms): 411 to 1,887 s each on 16 vCPUs (AMD EPYC, Intel Xeon).", "rev-vdW-DF2 single points on 4 structures in the DFT code, with a search for lower electronic states, 2 runs (131 atoms): 179 to 314 s each on 16 vCPUs (AMD EPYC, Intel Xeon).", "optB88-vdW single points on 4 structures in the DFT code, with a search for lower electronic states, 2 runs (131 atoms): 284 to 753 s each on 16 vCPUs (AMD EPYC, Intel Xeon).", "HSE06-D3(BJ) single points on 4 structures in the DFT code, with a search for lower electronic states, 2 runs (131 atoms): 804 to 2,144 s each on 16 vCPUs (AMD EPYC, Intel Xeon).", "ωB97M-V single points on 4 structures in the DFT code, with a search for lower electronic states, 2 runs (131 atoms): 3,863 to 8,942 s each on 16 vCPUs (Intel Xeon).", "r²SCAN+rVV10 relaxation of a molecule in the DFT code, with the learned potential PET-MAD choosing the steps (6 atoms): 20 s on 8 vCPUs (AMD EPYC).", "r²SCAN+rVV10 single point of a molecule in the DFT code, with a search for lower electronic states (6 atoms): 24 s on 8 vCPUs (AMD EPYC).", "rev-vdW-DF2 single point of a molecule in the DFT code, with a search for lower electronic states (6 atoms): 23 s on 8 vCPUs (AMD EPYC).", "optB88-vdW single point of a molecule in the DFT code, with a search for lower electronic states (6 atoms): 23 s on 8 vCPUs (AMD EPYC).", "HSE06-D3(BJ) single point of a molecule in the DFT code, with a search for lower electronic states (6 atoms): 34 s on 8 vCPUs (AMD EPYC).", "ωB97M-V single point of a molecule in the DFT code, with a search for lower electronic states (6 atoms): 68 s on 8 vCPUs (AMD EPYC).", "rev-vdW-DF2 single points on 5 structures in the DFT code, with a search for lower electronic states (131 atoms): 718 s on 16 vCPUs (Intel Xeon).", "optB88-vdW single points on 5 structures in the DFT code, with a search for lower electronic states (131 atoms): 521 s on 16 vCPUs (Intel Xeon).", "HSE06-D3(BJ) single points on 5 structures in the DFT code, with a search for lower electronic states (131 atoms): 2,960 s on 16 vCPUs (Intel Xeon).", "ωB97M-V single points on 5 structures in the DFT code, with a search for lower electronic states (131 atoms): 9,634 s on 16 vCPUs (Intel Xeon).", "r²SCAN+rVV10 force constants by finite differences in the DFT code, 24 runs (32 to 131 atoms): 62 to 4,140 s each on 16 vCPUs (AMD EPYC, Intel Xeon)."]}